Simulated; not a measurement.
{"material": "amorphous SiO₂/largely crystalline HfO₂ with an oxide layer of 50% Ca and 50% Y", "family": "dipole layers between amorphous silica and largely crystalline hafnia", "design": {"dopant": "Ca", "codopant": "Y", "share": 50}, "added_cations_1e14_per_cm2": {"Ca": 3.63, "Y": 3.63}, "method": "Learned potentials made this structure. NEP89 quenched the two films, and PET-MAD relaxed them, and then, with every mass set to 25 u, melted the middle of the stack at 5000 K, held it at 3200 K for 4.5 ps, cooled it to 1400 K in 9 ps and then to 100 K, and relaxed it. r²SCAN at 500 eV (PAW, Γ point, dipole correction) then relaxed it for up to 12 steps, towards 0.12 eV/Å. Atoms tagged 0 stayed where the potentials put them, and those tagged 2 moved as one body. The undoped stacks' and crystalline oxides' values were calculated beforehand in the DFT code, with the same PAW files. A threshold shift is the vacuum step of a blank, which is the same stack with a layer of HfO₂, less this stack's.", "check_against_measurements": "This method missed its check: for six elements, differences between mean shifts were 0.32 V off, where 0.25 was allowed and predicting no change gives 0.44. That supports a large change's direction, and not its size. The other quantities are unchecked. No measured shift was compared for Ca. Measured with Y alone, in other stacks: −0.14 V for 0.1 nm of its oxide, and −0.22 V for 0.7 nm (Zheng et al., IEEE Transactions on Electron Devices, 2022).", "limits": "There is no silicon channel, gate metal or fixed charge, and the layer was put at the interface by hand. The potentials have no explicit long-range electrostatics. PET-MAD's energies favour large dipoles more than r²SCAN's do, so it probably exaggerates differences between layers. The slab's free faces can set its gap. The melt's height is fixed by an assumed volume for each oxide, which the added thickness mostly repeats.", "note": "This is one small glass. Its step scatters from glass to glass by 0.6 to 1.2 V, depending on the layer, so only the mean of many is a prediction. A state's shares are as the DFT code divides it among the atoms, and another division would give other shares.", "zero_of_the_shifts": "The blank only adds HfO₂ to HfO₂, which should shift nothing, yet its vacuum step lies 0.26 ± 0.05 V from that of the stack with no layer, for an unknown cause. So the zero of these shifts is unsure by about that much, and those from the blank were mostly more negative than the measured ones.", "threshold_shift_of_all_cells_V": {"mean": -0.735, "standard_error": 0.08, "cells": 128, "mean_from_the_stack_with_no_layer": -0.47}, "r2SCAN": {"vacuum_step_hafnia_less_silica_eV": -0.994, "slab_gap_eV": 4.111, "highest_filled_state_shares": {"Si": 0.02, "O": 0.94, "Hf": 0.01, "Y": 0.03, "Ca": 0.01}, "lowest_empty_state_shares": {"Si": 0.0, "O": 0.39, "Hf": 0.61, "Y": 0.0, "Ca": 0.0}, "threshold_shift_V": -0.485, "largest_force_left_eV_per_angstrom": 1.005, "dopants": {"Ca": {"effective_coordination_number": 4.36, "oxygen_bond_angstrom": 2.314, "share_of_its_oxygens_on_Si": 0.53, "share_of_its_oxygens_on_Hf": 0.53}, "Y": {"effective_coordination_number": 4.4, "oxygen_bond_angstrom": 2.202, "share_of_its_oxygens_on_Si": 0.65, "share_of_its_oxygens_on_Hf": 0.35}}, "Si_O_Si_bridges": 42, "oxygens_on_one_Si": 12, "O_O_bonds": 0}, "structure_from_the_learned_potentials": {"cell_angstrom": [10.5, 10.5, 29.0], "elements": "Si O Si O O O O O O Si O O Si O O O Si O O O Si O O O Si O O O O O Si O Si Si Si Si Si Si O O O O O Si Si O O O Si O O Si O Si Si O O Si O Si O O O O Si O O O O O Si O O Hf O O O O O O O O Hf Hf O Hf O O Hf O O O O O O O O O Hf Hf Hf Hf Hf Hf Hf O Hf O O O O O Hf Hf Hf Hf O O O Hf O O O Hf O O O Hf O O O O O Hf Hf O O O O Hf O Hf O O Y O O Y Ca Y O O Ca O O O O Ca Ca O O Y", "tags": "001010011000010001111111000001010000111000110110110101100110010001101110211221221112112121212112221212111221111211212211222211222212122112121221111111111111111111", "positions_angstrom": [[4.132, 8.754, 6.046], [2.688, 8.373, 5.344], [10.136, 9.279, 12.657], [7.721, 10.191, 6.407], [7.376, 1.268, 11.782], [3.812, 10.216, 6.653], [1.936, 1.716, 6.164], [4.012, 3.153, 10.246], [6.553, 9.402, 10.956], [5.612, 3.394, 6.757], [0.353, 2.418, 8.254], [10.269, 0.332, 6.76], [8.254, 7.881, 8.581], [9.17, 2.818, 10.406], [8.756, 3.938, 8.016], [3.432, 5.638, 8.464], [9.342, 2.672, 8.847], [2.437, 1.173, 11.004], [3.205, 9.028, 12.503], [6.672, 3.564, 10.886], [3.623, 7.655, 11.835], [5.397, 5.49, 10.041], [8.693, 3.455, 12.72], [1.259, 6.429, 10.084], [0.407, 1.832, 6.715], [3.043, 1.366, 8.433], [9.001, 9.326, 8.564], [4.945, 4.82, 6.334], [0.233, 7.231, 5.665], [9.085, 9.498, 11.446], [9.237, 6.753, 6.104], [3.441, 7.699, 10.168], [8.638, 3.799, 6.389], [2.546, 6.866, 9.089], [3.883, 5.871, 6.909], [1.753, 7.31, 6.191], [1.029, 6.483, 11.714], [7.946, 2.725, 11.461], [4.961, 0.817, 10.521], [9.83, 2.774, 5.888], [2.514, 5.866, 6.014], [5.71, 3.415, 8.362], [0.698, 2.574, 12.227], [1.673, 1.284, 12.416], [7.04, 8.724, 6.188], [6.291, 4.946, 13.698], [0.777, 10.439, 12.624], [8.46, 1.379, 8.369], [5.369, 3.94, 9.833], [0.179, 3.776, 14.459], [4.424, 7.41, 6.934], [7.821, 8.508, 11.369], [5.634, 8.903, 5.383], [5.864, 4.11, 15.062], [10.332, 3.761, 12.893], [9.16, 6.843, 7.727], [8.917, 5.226, 5.676], [3.608, 1.59, 9.992], [0.273, 7.801, 12.341], [3.354, 1.25, 6.865], [6.888, 8.104, 7.709], [2.509, 6.48, 12.409], [7.098, 3.296, 6.092], [4.581, 2.198, 6.353], [8.854, 0.055, 7.519], [2.482, 1.414, 13.824], [5.706, 0.07, 13.188], [1.863, 7.658, 7.811], [7.67, 7.574, 12.675], [4.212, 4.36, 15.249], [6.031, 0.282, 11.628], [8.114, 7.74, 5.441], [9.183, 1.659, 23.602], [6.738, 1.801, 18.318], [8.016, 5.124, 19.992], [6.374, 1.657, 23.652], [9.184, 5.162, 23.6], [8.66, 6.106, 17.72], [1.444, 3.408, 21.841], [3.939, 8.658, 23.603], [2.844, 5.143, 19.976], [0.296, 3.522, 17.997], [1.888, 8.69, 18.035], [10.478, 10.406, 23.229], [5.61, 0.12, 17.82], [4.191, 3.466, 19.511], [3.934, 1.664, 23.598], [5.445, 8.835, 19.656], [7.811, 1.659, 22.129], [5.58, 3.432, 17.966], [3.975, 6.907, 21.643], [0.391, 10.042, 18.339], [9.19, 8.66, 23.603], [1.957, 8.603, 16.022], [6.042, 7.059, 18.066], [3.931, 5.162, 23.604], [6.373, 5.157, 23.653], [3.969, 3.415, 21.643], [6.803, 5.144, 18.162], [5.228, 6.908, 23.229], [6.825, 8.987, 17.922], [2.562, 5.16, 22.127], [9.44, 3.433, 19.537], [9.378, 6.712, 19.456], [4.432, 7.031, 19.508], [6.694, 3.409, 21.84], [10.481, 6.908, 23.225], [7.126, 8.891, 15.985], [8.381, 8.625, 19.622], [8.015, 1.694, 19.987], [8.146, 0.22, 17.886], [9.22, 3.407, 21.646], [1.563, 5.188, 18.383], [1.543, 1.648, 18.331], [7.811, 5.159, 22.129], [4.25, 10.494, 19.527], [9.223, 10.407, 21.645], [1.124, 5.159, 23.65], [8.135, 3.364, 17.943], [9.334, 0.04, 19.485], [1.124, 1.658, 23.656], [6.38, 8.66, 23.655], [6.697, 10.408, 21.837], [5.223, 3.409, 23.227], [4.639, 7.881, 15.107], [5.366, 1.719, 19.814], [6.699, 6.91, 21.842], [5.231, 10.407, 23.227], [1.447, 10.409, 21.841], [3.974, 10.405, 21.646], [0.615, 7.168, 18.535], [9.224, 6.91, 21.643], [0.042, 1.684, 19.731], [2.566, 8.66, 22.129], [2.56, 1.659, 22.13], [2.837, 1.687, 20.014], [0.09, 5.112, 19.874], [1.45, 6.91, 21.835], [3.173, 6.86, 17.878], [10.474, 3.407, 23.229], [1.282, 1.573, 16.371], [7.815, 8.659, 22.13], [1.13, 8.657, 23.652], [2.884, 8.646, 19.92], [3.037, 6.656, 15.578], [7.989, 7.408, 10.12], [2.916, 0.025, 18.027], [2.239, 3.246, 15.43], [7.385, 0.421, 14.66], [6.586, 5.799, 11.738], [5.057, 7.125, 12.334], [2.807, 3.357, 17.987], [9.476, 4.412, 16.28], [6.453, 2.6, 15.246], [6.668, 5.195, 16.087], [0.143, 5.187, 12.164], [5.341, 5.215, 19.686], [3.924, 9.89, 14.284], [0.776, 10.334, 15.167], [9.438, 9.585, 14.088], [1.494, 5.224, 16.327], [6.517, 7.192, 14.683]]}, "structure_after_r2SCAN": {"cell_angstrom": [10.5, 10.5, 29.0], "elements": "Si O Si O O O O O O Si O O Si O O O Si O O O Si O O O Si O O O O O Si O Si Si Si Si Si Si O O O O O Si Si O O O Si O O Si O Si Si O O Si O Si O O O O Si O O O O O Si O O Hf O O O O O O O O Hf Hf O Hf O O Hf O O O O O O O O O Hf Hf Hf Hf Hf Hf Hf O Hf O O O O O Hf Hf Hf Hf O O O Hf O O O Hf O O O Hf O O O O O Hf Hf O O O O Hf O Hf O O Y O O Y Ca Y O O Ca O O O O Ca Ca O O Y", "tags": "001010011000010001111111000001010000111000110110110101100110010001101110211221221112112121212112221212111221111211212211222211222212122112121221111111111111111111", "positions_angstrom": [[4.132, 8.754, 6.046], [2.688, 8.373, 5.344], [10.124, 9.452, 12.564], [7.721, 10.191, 6.407], [7.36, 1.261, 11.768], [3.812, 10.216, 6.653], [1.936, 1.716, 6.164], [4.003, 3.197, 10.243], [6.523, 9.414, 10.933], [5.612, 3.394, 6.757], [0.353, 2.418, 8.254], [10.269, 0.332, 6.76], [8.254, 7.881, 8.581], [9.169, 2.79, 10.399], [8.756, 3.938, 8.016], [3.432, 5.638, 8.464], [9.342, 2.672, 8.847], [2.456, 1.16, 10.92], [3.095, 8.822, 12.737], [6.7, 3.549, 10.787], [3.558, 7.556, 11.895], [5.438, 5.52, 10.013], [8.74, 3.328, 12.699], [1.216, 6.501, 10.034], [0.407, 1.832, 6.715], [3.043, 1.366, 8.433], [9.001, 9.326, 8.564], [4.945, 4.82, 6.334], [0.233, 7.231, 5.665], [9.097, 9.516, 11.306], [9.237, 6.753, 6.104], [3.423, 7.66, 10.242], [8.638, 3.799, 6.389], [2.546, 6.866, 9.089], [3.883, 5.871, 6.909], [1.753, 7.31, 6.191], [0.894, 6.572, 11.635], [7.925, 2.719, 11.429], [4.99, 0.85, 10.401], [9.83, 2.774, 5.888], [2.514, 5.866, 6.014], [5.71, 3.415, 8.362], [0.81, 2.844, 11.99], [1.662, 1.48, 12.283], [7.04, 8.724, 6.188], [6.436, 4.508, 13.346], [0.702, 10.671, 12.506], [8.46, 1.379, 8.369], [5.372, 3.965, 9.82], [0.186, 4.082, 14.217], [4.424, 7.41, 6.934], [7.815, 8.545, 11.332], [5.634, 8.903, 5.383], [5.964, 4.184, 14.862], [10.3, 3.896, 12.696], [9.16, 6.843, 7.727], [8.917, 5.226, 5.676], [3.627, 1.637, 9.949], [0.288, 7.938, 12.343], [3.354, 1.25, 6.865], [6.888, 8.104, 7.709], [2.348, 6.415, 12.401], [7.098, 3.296, 6.092], [4.581, 2.198, 6.353], [8.854, 0.055, 7.519], [2.488, 1.674, 13.636], [5.56, 0.168, 13.085], [1.863, 7.658, 7.811], [7.605, 7.642, 12.642], [4.35, 4.298, 14.919], [5.995, 0.315, 11.556], [8.114, 7.74, 5.441], [9.168, 2.272, 23.1], [6.708, 2.396, 17.593], [8.0, 5.734, 19.503], [6.359, 2.27, 23.15], [9.169, 5.774, 23.098], [8.573, 6.779, 17.235], [1.429, 4.021, 21.339], [3.924, 9.27, 23.101], [2.832, 5.768, 19.48], [0.284, 4.138, 17.527], [1.875, 9.275, 17.621], [10.463, 11.019, 22.727], [5.597, 0.617, 17.311], [4.183, 4.048, 19.022], [3.919, 2.277, 23.096], [5.402, 9.371, 19.175], [7.796, 2.271, 21.627], [5.548, 4.081, 17.504], [3.96, 7.52, 21.142], [0.358, 10.656, 17.847], [9.174, 9.272, 23.101], [1.796, 9.304, 15.588], [5.95, 7.584, 17.528], [3.916, 5.774, 23.102], [6.358, 5.77, 23.152], [3.954, 4.028, 21.141], [6.777, 5.72, 17.746], [5.213, 7.521, 22.727], [6.787, 9.503, 17.534], [2.547, 5.772, 21.625], [9.424, 4.03, 19.048], [9.348, 7.327, 18.969], [4.354, 7.575, 19.009], [6.679, 4.021, 21.338], [10.466, 7.521, 22.723], [7.028, 9.285, 15.601], [8.321, 9.245, 19.164], [7.986, 2.28, 19.433], [8.153, 0.774, 17.288], [9.205, 4.02, 21.144], [1.552, 5.835, 17.888], [1.524, 2.248, 17.918], [7.796, 5.771, 21.627], [4.268, 11.088, 19.026], [9.208, 11.02, 21.143], [1.109, 5.772, 23.148], [8.133, 3.995, 17.472], [9.268, 0.672, 18.972], [1.108, 2.27, 23.154], [6.365, 9.272, 23.153], [6.682, 11.02, 21.335], [5.208, 4.021, 22.725], [4.394, 8.302, 15.082], [5.355, 2.302, 19.195], [6.684, 7.522, 21.34], [5.216, 11.019, 22.725], [1.432, 11.022, 21.339], [3.958, 11.018, 21.144], [0.53, 7.808, 18.018], [9.208, 7.522, 21.141], [0.012, 2.281, 19.273], [2.551, 9.272, 21.627], [2.545, 2.272, 21.628], [2.848, 2.288, 19.537], [0.065, 5.745, 19.365], [1.435, 7.523, 21.333], [3.042, 7.479, 17.451], [10.459, 4.02, 22.727], [1.251, 2.143, 16.002], [7.8, 9.271, 21.628], [1.115, 9.27, 23.15], [2.84, 9.261, 19.467], [2.562, 7.449, 14.761], [7.981, 7.411, 10.112], [2.914, 0.607, 17.55], [2.299, 3.762, 15.108], [7.351, 0.652, 14.459], [6.62, 5.797, 11.719], [4.948, 6.976, 12.467], [2.781, 3.965, 17.517], [9.448, 5.048, 15.84], [6.603, 2.741, 15.492], [6.698, 5.54, 15.615], [-0.152, 5.356, 11.936], [5.326, 5.806, 19.259], [3.738, 10.36, 14.319], [0.363, 10.9, 15.14], [9.33, 9.807, 13.917], [1.483, 5.839, 15.818], [6.221, 7.574, 14.58]]}, "run_times": ["melt and quench of 2 cells with the learned potential PET-MAD, 64 runs (162 atoms): 2,284 to 5,014 s each on 4 vCPUs (AMD EPYC, Intel Xeon).", "r²SCAN relaxation, 128 runs (162 atoms): 101 to 951 s each on 16 vCPUs (AMD EPYC, Intel Xeon).", "HSE06 single point, 4 runs (162 atoms): 421 to 576 s each on 16 vCPUs (AMD EPYC)."]}